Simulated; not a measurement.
{"formula": "Y4Al5Si2", "space_group": "P2/m", "property": "relaxed structure and formation energy", "method": {"name": "r²SCAN", "program": "dft", "known_error": "On alloys and other crystals with few anions or none in our tests, it missed measured formation enthalpies by 0.05 eV per atom and volumes by 1.5% on average. Its competing phases and elements may have used any of our builds. Put on one zero, their energies agreed within 0.13 meV per atom in nine of ten, but about one magnetic run in fifty ended in another state."}, "notes": ["A learned potential took the relaxation's first steps, and DFT finished it. No distortion of lower symmetry was looked for, except any that an order of spins or orbitals brings, so the crystal may be unstable against one.", "The hull is built from a list of measured and predicted phases of these elements, in the same method. Most of those were relaxed by a learned potential and then loosely by DFT, which in a few left the potential's cell as it was.", "In our tests the cohesive energies of 22 transition metals missed by 0.4 eV per atom on average, and a compound carries its elements' errors in proportion.", "The states at the Fermi level are averaged over about 0.1 eV.", "A label such as Y1 counts that element's sites, in the structure's order.", "The formation energy is relative to hcp Y (ferromagnetic in r²SCAN, unlike the real metal; the moments lower that metal by about 40 meV per Y atom), fcc Al and diamond Si.", "Our list of phases has no other structure of this formula, so none was compared."], "structure": {"cell": {"a": 6.833, "b": 4.34, "c": 8.019, "beta": 93.26}, "sites": [["Y", "2m", 0.259, 0, 0.5942], ["Y", "2m", 0.2858, 0, 0.1358], ["Al", "1b", 0, 0.5, 0], ["Al", "2n", 0.0491, 0.5, 0.3365], ["Al", "2n", 0.3607, 0.5, 0.8711], ["Si", "2n", 0.4196, 0.5, 0.3678]], "relaxed_in": "r²SCAN", "before_relaxation": {"source": "a calculated one from the Alexandria database", "space_group": "P2/m", "cell": {"a": 6.862, "b": 4.334, "c": 8.026, "beta": 92.94}, "sites": [["Y", "2m", 0.2598, 0, 0.5954], ["Y", "2m", 0.2865, 0, 0.1362], ["Al", "1b", 0, 0.5, 0], ["Al", "2n", 0.0491, 0.5, 0.3379], ["Al", "2n", 0.3623, 0.5, 0.8722], ["Si", "2n", 0.4186, 0.5, 0.3682]]}}, "values": {"formation_energy_eV_per_atom": -0.564, "energy_above_hull_meV_per_atom": 105, "cohesive_energy_eV_per_atom": 4.54, "band_gap_eV": 0.0, "states_at_fermi_level_per_eV_per_atom": 0.46, "unenhanced_sommerfeld_coefficient_mJ_per_K2_per_mol_of_atoms": 1.09, "density_g_per_cm3": 3.82, "volume_Å3_per_atom": 21.58, "magnetic_order": "none", "dimensions_of_bonding": 3, "is_polar": false, "nearest_neighbours_Å": {"Si–Si": 2.33, "Al–Si": 2.5, "Al–Al": 2.7, "Y–Si": 2.97}, "neighbours": {"Y1": "4 Si (2 at 3.07 and 2 at 3.09 Å), 6 Al (2 at 3.10, 2 at 3.15 and 2 at 3.27 Å) and 4 Y (2 at 3.69, 1 at 3.70 and 1 at 3.77 Å)", "Y2": "2 Si at 2.97 Å, 8 Al at 3.08 to 3.25 Å and 3 Y (2 at 3.69 and 1 at 3.75 Å)", "Al1": "4 Al (2 at 2.70 and 2 at 2.73 Å) and 4 Y at 3.08 Å", "Al2": "1 Si at 2.53 Å, 3 Al (1 at 2.70, 1 at 2.74 and 1 at 3.17 Å) and 6 Y (2 at 3.10, 2 at 3.20 and 2 at 3.27 Å)", "Al3": "1 Si at 2.50 Å, 3 Al (2 at 2.73 and 1 at 3.17 Å) and 6 Y (2 at 3.10, 2 at 3.15 and 2 at 3.25 Å)", "Si": "1 Si at 2.33 Å, 2 Al at 2.50 and 2.53 Å and 6 Y (2 at 2.97, 2 at 3.07 and 2 at 3.09 Å)"}, "lowest_mixture_of_other_formulas": [{"formula": "YAl2", "space_group": "Fd-3m", "share_of_atoms": 0.545, "formation_energy_eV_per_atom": -0.581, "structure_is_from": "the Materials Project"}, {"formula": "Y2AlSi2", "space_group": "Immm", "share_of_atoms": 0.455, "formation_energy_eV_per_atom": -0.774, "structure_is_from": "the Materials Project"}], "energy_above_that_mixture_meV_per_atom": 105}, "notes_on_the_results": {"notes": ["No lower state came from starting with parallel or opposed spins."]}, "run_times": {"relaxation_and_ground_state": ["The learned potential PET-MAD, first guess at the structure, which DFT may not use (11 atoms): 10 s on 4 vCPUs (AMD EPYC).", "r²SCAN single point, 3 runs (11 atoms): from 8 s to 16 s (both of those: 144 k-points, light settings) on 4 vCPUs, summing to 34 s.", "r²SCAN single point, 9 runs: from 4 s (11 atoms, 144 k-points, spin-polarised, light settings) to 16 s (22 atoms, 72 k-points, spin-polarised, light settings) on 16 vCPUs, summing to 81 s.", "r²SCAN relaxation, 2 runs (11 atoms): 14 s (168 k-points, 8 steps) and 32 s (360 k-points, 6 steps) on 16 vCPUs (AMD EPYC).", "r²SCAN single point with band energies (11 atoms, 200 k-points, bands at 261 k-points): 15 s on 16 vCPUs (Intel Xeon).", "Together these used 41 vCPU-minutes."]}}